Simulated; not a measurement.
{"formula": "SrPdZnSn2", "space_group": "P4/nmm", "property": "Mössbauer parameters", "of": {"nucleus": "119Sn"}, "method": {"name": "r²SCAN", "program": "dft", "known_error": "In our tests its isomer shifts missed 27 measured ones by 0.12 mm/s on average, and its splittings were typically a quarter off, and too large for tin(II)."}, "notes": ["The parameters are for atoms at rest. Velocities are for the γ ray of 23.87 keV. The splitting has the sign of eQVzz, for the excited level's tabulated quadrupole moment Q of −132 mb (Stone, IAEA, INDC(NDS)-0833, 2021). A site's number counts its element's sites in the structure's order.", "The isomer shift is against CaSnO₃ or SnO₂, from the density at the nucleus by a straight line that is fitted to the measured shifts of 27 sites. How well it ranks similar crystals hasn't been tested.", "Spin–orbit coupling is left out, which can move the gradients at and beside Sn. In our tests it moved some heavy elements' by next to nothing, and Bi's in Bi₂Se₃ by over half."], "structure": {"origin_choice": 2, "cell": {"a": 4.564, "c": 11.359}, "sites": [["Sr", "2c", 0.25, 0.25, 0.2482], ["Pd", "2c", 0.25, 0.25, 0.6283], ["Zn", "2a", 0.75, 0.25, 0], ["Sn", "2b", 0.75, 0.25, 0.5], ["Sn", "2c", 0.25, 0.25, 0.8621]], "relaxed_in": "r²SCAN", "starting_structure": "a calculated one from the Open Quantum Materials Database"}, "values": {"sites": {"Sn1": {"isomer_shift_mm_per_s": 1.88, "quadrupole_splitting_mm_per_s": 0.99, "Vzz_1e21_V_per_m2": -11.9, "asymmetry": 0, "Vzz_axis": "along c"}, "Sn2": {"isomer_shift_mm_per_s": 1.91, "quadrupole_splitting_mm_per_s": 0.12, "Vzz_1e21_V_per_m2": -1.4, "asymmetry": 0, "Vzz_axis": "along c (towards a neighbouring Pd)"}}, "mean_isomer_shift_mm_per_s": 1.9}, "ground_state": {"method": "r²SCAN", "program": "dft", "energy_above_hull_meV_per_atom": 8, "magnetic_order": "none"}, "notes_on_the_results": {"notes": ["At Sn2, a coarser mesh of k-points changes the quadrupole splitting by 0.01 mm/s.", "By Löwdin's projections, Sn1's valence shell holds 1.37 s and 2.71 p electrons, of which the p orbital along the axis of Vzz holds 1.04 electrons, and the two across it 0.83 each on average; Sn2's valence shell holds 1.49 s and 3.47 p electrons, of which the p orbital along the axis of Vzz holds 1.13 electrons, and the two across it 1.17 each on average. These counts move charge from anions to cations, so they compare only between sites with like neighbours, and to about 0.03 electron. In our tests such counts followed large changes of a gradient, but not always those of about 10%. In a few test crystals an s electron was worth about +3.6 mm/s of shift, and a p electron −0.4."]}, "run_times": {"this_property": ["r²SCAN single point with electric field gradients (10 atoms, 1,620 k-points): 17 s on 16 vCPUs (AMD EPYC).", "r²SCAN single point with electric field gradients (10 atoms, 784 k-points): 34 s on 4 vCPUs (AMD EPYC).", "r²SCAN single point (10 atoms, 384 k-points): 29 s on 4 vCPUs (AMD EPYC).", "Together these used 8.7 vCPU-minutes."]}}